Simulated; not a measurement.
{"formula": "AgGaO2", "space_group": "R3m", "property": "electric field gradients and quadrupole couplings", "method": {"name": "r²SCAN", "program": "dft", "known_error": "In our tests on 74 crystals, 83 quadrupole couplings of various elements lay typically 10% from the measured ones, and within 25% four times in five, though small ones can be far off."}, "notes": ["The gradients are for atoms at rest. Vzz is the tensor's principal value of largest size. A coupling is the size of eQVzz/h, for the isotope's tabulated quadrupole moment Q (Stone, IAEA, INDC(NDS)-0833, 2021). A site's number counts its element's sites in the structure's order.", "The remaining notes are on the crystal's structure and ground state.", "r²SCAN puts Cu's and Ag's filled d levels too high, so such a compound's gap is typically 0.8 to 1.5 eV too narrow, and can close."], "caution": "The crystal's structure or ground state is in some doubt; see the notes after the results.", "values": {"sites": {"Ag": {"Vzz_1e21_V_per_m2": -11.1, "asymmetry": 0.0}, "Ga": {"Vzz_1e21_V_per_m2": 2.63, "asymmetry": 0.0, "Vzz_axis": "along c", "isotope": "69Ga", "quadrupole_coupling_size_MHz": 10.9, "highest_NQR_line_MHz": 5.44}, "O1": {"Vzz_1e21_V_per_m2": 0.92, "asymmetry": 0.0, "isotope": "17O", "quadrupole_coupling_size_MHz": 0.567, "highest_NQR_line_MHz": 0.17}, "O2": {"Vzz_1e21_V_per_m2": 2.1, "asymmetry": 0.0, "isotope": "17O", "quadrupole_coupling_size_MHz": 1.3, "highest_NQR_line_MHz": 0.389}}}, "structure": {"cell": {"a": 2.959, "c": 18.361}, "sites": [["Ag", "3a", 0, 0, 0], ["Ga", "3a", 0, 0, 0.162], ["O", "3a", 0, 0, 0.4366], ["O", "3a", 0, 0, 0.8821]], "relaxed_in": "r²SCAN", "starting_structure": "a calculated one from the Alexandria database"}, "ground_state": {"method": "r²SCAN", "program": "dft", "energy_above_hull_meV_per_atom": 81, "magnetic_order": "none"}, "notes_on_the_results": {"notes": ["By Löwdin's projections, Ga's p orbital along the axis of Vzz holds 0.46 electrons, and the two across it 0.43 each on average. These counts move charge from anions to cations, so they compare only between sites with like neighbours, and to about 0.03 electron. In our tests an imbalance of under 0.2 electron followed the gradient poorly.", "The remaining notes are on the crystal's structure and ground state.", "The crystal lies 81 meV per atom above another structure of this formula, one from the Materials Project in space group P6_3/mmc."]}, "run_times": {"this_property": ["r²SCAN single point with electric field gradients (4 atoms, 800 k-points): 6 s on 4 vCPUs (AMD EPYC).", "r²SCAN single point (4 atoms, 800 k-points): 8 s on 4 vCPUs (AMD EPYC).", "Together these used 56 vCPU-seconds."]}}